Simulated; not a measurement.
{"formula": "Tb5DyN6", "space_group": "C2/m", "property": "electric field gradients and quadrupole couplings", "method": {"name": "r²SCAN", "program": "our DFT code", "known_error": "In our tests on 74 crystals, 83 quadrupole couplings of various elements lay typically 10% from the measured ones, and within 25% four times in five, though small ones can be far off."}, "notes": ["The gradients are for atoms at rest. Vzz is the tensor's principal value of largest size. A coupling is the size of eQVzz/h, for the isotope's tabulated quadrupole moment Q (Stone, IAEA, INDC(NDS)-0833, 2021). A site's number counts its element's sites in the structure's order.", "Any hyperfine field from the 4f moments of Tb and Dy is left out.", "The remaining notes are on the crystal's structure and ground state.", "Tb and Dy are calculated as trivalent, with their 4f electrons held in the core, so those moments and levels are left out. Their PAW files are pslibrary's, regenerated with an added f projector that was set by agreement with VASP."], "caution": "The crystal's structure or ground state is in some doubt; see the notes after the results.", "structure": {"cell": {"a": 6.025, "b": 10.436, "c": 6.025, "beta": 109.47}, "sites": [["Tb", "2a", 0, 0, 0], ["Tb", "4g", 0, 0.3335, 0], ["Tb", "4h", 0, 0.1667, 0.5], ["Dy", "2d", 0, 0.5, 0.5], ["N", "4i", 0.2509, 0, 0.7494], ["N", "8j", 0.2493, 0.3339, 0.7495]], "relaxed_in": "r²SCAN", "starting_structure": "a calculated one from the Alexandria database"}, "values": {"sites": {"Tb1": {"Vzz_1e21_V_per_m2": null}, "Tb2": {"Vzz_1e21_V_per_m2": null}, "Tb3": {"Vzz_1e21_V_per_m2": null}, "Dy": {"Vzz_1e21_V_per_m2": null}, "N1": {"Vzz_1e21_V_per_m2": 0.086, "asymmetry": 0.59, "Vzz_axis": "along its bonds to Dy and Tb", "isotope": "14N", "quadrupole_coupling_size_MHz": 0.042, "highest_NQR_line_MHz": 0.038}, "N2": {"Vzz_1e21_V_per_m2": 0.088, "asymmetry": 0.3, "Vzz_axis": "along its bonds to Dy and Tb", "isotope": "14N", "quadrupole_coupling_size_MHz": 0.043, "highest_NQR_line_MHz": 0.036}}}, "ground_state": {"method": "r²SCAN", "program": "our DFT code", "energy_above_hull_meV_per_atom": 1, "magnetic_order_without_4f_moments": "none"}, "notes_on_the_results": {"notes": ["In 10²¹ V/m², Vzz comes out as +1.05 (asymmetry 0.66) at Tb1, −0.56 (asymmetry 0.20) at Tb2, +0.3 (asymmetry 0.05) at Tb3 and −0.08 (asymmetry 0.38) at Dy. That isn't given as a value, since the 4f electrons are frozen as a round shell, which leaves out their own gradient.", "By Löwdin's projections, N1's p orbital along the axis of Vzz holds 1.41 electrons, and the two across it 1.41 each on average; N2's p orbital along the axis of Vzz holds 1.41 electrons, and the two across it 1.41 each on average. These counts move charge from anions to cations, so they compare only between sites with like neighbours, and to about 0.03 electron. In our tests an imbalance of under 0.2 electron followed the gradient poorly.", "The remaining notes are on the crystal's structure and ground state.", "In r²SCAN, a gap as narrow as this crystal's is often half the real one, or less."]}, "run_times": {"this_property": ["Our DFT code, r²SCAN single point with electric field gradients (12 atoms, 6×6×6 k-mesh): 13 s on 4 vCPUs (Intel Xeon).", "Our DFT code, r²SCAN single point (12 atoms, 6×6×6 k-mesh): 32 s on 4 vCPUs (Intel Xeon).", "Together these used 3.0 vCPU-minutes."]}}